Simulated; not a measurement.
{"formula": "HfTa3C4", "space_group": "Pm-3m", "property": "optical response and colour of a metal", "method": {"name": "r²SCAN", "program": "dft", "known_error": "In our tests on 21 metals, its reflectance near 633 nm missed the measured one by 4 percentage points in the median, but by 19 to 28 in copper, TiN and AuAl₂, and in an earlier test by 38 in VN."}, "notes": ["The spectrum is that of independent particles, without local fields or spin–orbit coupling. The free electrons' damping isn't calculated, but taken as 0.1 eV. The transitions between bands are smeared by 0.1 eV, and their lifetimes, which would smooth peaks and dips, are left out.", "A reflectance is a flat surface's at normal incidence, and the colour is that of its mirror reflection in daylight. They and ε are means over polarisations. The film is free-standing and has that mean ε, and the sunlight is AM1.5G. The sphere is far smaller than the wavelength, and a value for a range is a mean over photon energy. The dip is the lowest clear local minimum from 390 to 750 nm, and its place is only rough.", "The lowest plasmon is taken as the first energy at which ε₁ rises through zero with an ε₂ under 2, or under 5 if that zero is sharp. The strongest peak of energy loss can lie far higher. Over 8 eV ε₁ often grazes zero, so the plasmon can be many eV wide, and another zero could have counted. Its energy hasn't been tested against measurement."], "structure": {"cell": {"a": 4.5}, "sites": [["Hf", "1a", 0, 0, 0], ["Ta", "3c", 0, 0.5, 0.5], ["C", "1b", 0.5, 0.5, 0.5], ["C", "3d", 0.5, 0, 0]], "relaxed_in": "r²SCAN", "starting_structure": "a calculated one from the Alexandria database"}, "values": {"unscreened_plasma_energy_of_free_electrons_eV": 7.43, "lowest_plasmon_eV": 23.09, "interband_onset_eV": null, "reflectance_percent": {"450 nm": 26, "550 nm": 40, "633 nm": 61, "650 nm": 64}, "permittivity_at_633_nm": {"ε1": -6.2, "ε2": 6.7}, "dip_in_reflectance": {"wavelength_nm": 450, "reflectance_percent": 26}, "interband_ε2": {"0.5 eV": 29, "0.75 eV": 12, "1 eV": 8.6, "1.25 eV": 10, "1.5 eV": 9.0, "2 eV": 5.8, "3 eV": 5.8, "5 eV": 14}, "plasmonic_quality_−ε1/ε2_at_633_nm": 0.91, "colour_CIELAB": {"L*": 71, "a*": 13, "b*": 22, "C*": 25}, "sunlight_absorbed_by_an_opaque_piece_percent": 36, "daylight_through_a_10_nm_film_percent": 55, "absorption_of_a_small_sphere_in_water_um2_per_um3": {"400 to 700 nm": 26, "700 to 1350 nm": 5.2}, "mean_interband_ε2_from_800_to_2500_nm": 12}, "ground_state": {"method": "r²SCAN", "program": "dft", "energy_above_hull_meV_per_atom": 11, "magnetic_order": "none"}, "notes_on_the_results": {"notes": ["The mean ε₁ first rises through zero at 2.38 eV, but with an ε₂ of 5.6 that is too damped to count as a plasmon. The lowest zero that is sharp, or has little loss, is the plasmon at 23.09 eV.", "Up to 8 eV, the mean ε₂ of the transitions between bands has a local peak of 15 at 4.8 eV. It is already over 1 at 0.3 eV, the lowest energy that is looked at, so no onset is given. A clear window, in which it stays under 1 just above the plasmon, is looked for only where the plasmon lies under 5 eV.", "Between 0.5 and 5 eV, a small sphere of it in water absorbs with its most prominent peak at 2.17 eV, where its cross-section for each volume is 39 μm² per μm³ and ε is −2.6 + 5.9i. The sphere's plasmon needs ε₁ near −3.5 and a small ε₂."]}, "run_times": {"this_property": ["r²SCAN single point with independent-particle optics (8 atoms, 686 k-points, 51 empty bands): 3.4 min on 4 vCPUs (AMD EPYC)."]}}